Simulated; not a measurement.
{"formula": "AgBiS2", "space_group": "R-3m", "property": "Seebeck coefficient against doping and temperature", "of": {"carriers": "holes"}, "method": {"name": "Boltzmann equation at a constant relaxation time, on HSE06's bands with spin–orbit coupling, as our own script fitted them to its levels and r²SCAN's", "program": "The DFT code and BoltzTraP2 26.3.1", "known_error": "In our tests on 16 doped crystals with gaps under 1 eV in r²SCAN, it missed 66 measured coefficients by 20 μV/K in the median, and nine in ten by under 70."}, "notes": ["BoltzTraP2 interpolated the bands from 666 k-points that symmetry leaves distinct, and misses further points near the edges by about 1 meV.", "Each mass is that of one parabolic band with as many holes and the same conductivity or Seebeck coefficient. Those are of the holes alone, and count the undoped crystal's own among them.", "The values without an axis are for grains of all orientations side by side.", "While one sign of carrier conducts, the coefficient depends on how the relaxation time changes with energy, and not on its length. The second set of values has scattering in proportion to the density of states, which in doped crystals missed measurements by more, nearly always falling short, and sometimes had the wrong sign.", "Doping only moves the Fermi level in the static crystal's bands, which is crude at 10²¹ per cm³. Phonon drag and polarons are left out, and whether the crystal can be so doped or so heated isn't calculated.", "The remaining notes are on the crystal's structure and ground state.", "A measured crystal that otherwise matches it is reported with a distortion to a lower symmetry, which the calculated one lacks.", "r²SCAN puts Cu's and Ag's filled d levels too high, so such a compound's gap is typically 0.6 to 1.1 eV too narrow, and can close.", "With spin–orbit coupling a gap in r²SCAN is usually too narrow, so it needn't be nearer the real one than the gap without."], "caution": "Some of these results are doubtful; see the notes after them.", "structure": {"cell": {"a": 4.027, "c": 19.01}, "sites": [["Ag", "3a", 0, 0, 0], ["Bi", "3b", 0, 0, 0.5], ["S", "6c", 0, 0, 0.2525]], "relaxed_in": "r²SCAN", "starting_structure": "a calculated one from the Materials Project"}, "values": {"net_doping_per_cm3": [1e+18, 1e+19, 1e+20, 1e+21], "seebeck_coefficient_microvolt_per_K": {"300 K": [569, 373, 194, 72], "600 K": [658, 484, 292, 125], "900 K": [246, 491, 343, 160]}, "seebeck_coefficient_with_scattering_by_density_of_states_microvolt_per_K": {"300 K": [488, 293, 123, 33], "600 K": [512, 404, 218, 84], "900 K": [-180, 294, 280, 125]}, "seebeck_coefficient_by_axis_microvolt_per_K": {"a": {"300 K": [568, 372, 193, 73], "600 K": [650, 485, 292, 126], "900 K": [154, 475, 344, 161]}, "c": {"300 K": [572, 376, 197, 69], "600 K": [680, 484, 290, 121], "900 K": [613, 531, 341, 156]}}, "conductivity_over_relaxation_time_1e18_per_ohm_m_s": {"300 K": [0.092, 0.92, 9.0, 82], "600 K": [0.088, 0.85, 8.5, 79], "900 K": [0.35, 0.88, 8.0, 75]}, "conductivity_over_relaxation_time_by_axis_1e18_per_ohm_m_s": {"a": {"300 K": [0.097, 0.97, 9.4, 86], "600 K": [0.093, 0.9, 8.9, 83], "900 K": [0.42, 0.94, 8.4, 80]}, "c": {"300 K": [0.082, 0.82, 8.1, 74], "600 K": [0.078, 0.77, 7.6, 70], "900 K": [0.21, 0.75, 7.1, 66]}}, "undoped_seebeck_coefficient_microvolt_per_K": {"600 K": 130, "900 K": 148}, "undoped_seebeck_coefficient_with_scattering_by_density_of_states_microvolt_per_K": {"600 K": -362, "900 K": -242}, "undoped_seebeck_coefficient_by_axis_microvolt_per_K": {"a": {"600 K": -5, "900 K": 50}, "c": {"600 K": 806, "900 K": 616}}, "undoped_conductivity_over_relaxation_time_1e18_per_ohm_m_s": {"600 K": 0.021, "900 K": 0.34}, "undoped_conductivity_over_relaxation_time_by_axis_1e18_per_ohm_m_s": {"a": {"600 K": 0.026, "900 K": 0.42}, "c": {"600 K": 0.01, "900 K": 0.17}}, "undoped_carriers_of_each_sign_per_cm3": {"600 K": 1.3e+17, "900 K": 2.4e+18}, "fermi_level_below_the_valence_band_top_eV": {"300 K": [-0.1, -0.04, 0.03, 0.17], "600 K": [-0.27, -0.15, -0.02, 0.15], "900 K": [-0.38, -0.28, -0.1, 0.13]}, "conductivity_mass_in_electron_masses": {"300 K": [0.31, 0.31, 0.31, 0.34], "600 K": [0.33, 0.33, 0.33, 0.36], "900 K": [0.35, 0.35, 0.35, 0.37]}, "seebeck_mass_in_electron_masses": {"300 K": [1.8, 1.8, 2.0, 2.5], "600 K": [2.2, 2.2, 2.2, 2.4], "900 K": [2.2, 2.2, 2.2, 2.2]}, "highest_power_factor_over_relaxation_time_1e10_W_per_m_K2_s": {"300 K": 43, "600 K": 120, "900 K": 190}, "doping_at_that_power_factor_per_cm3": {"300 K": 5e+20, "600 K": 8e+20, "900 K": 1e+21}, "seebeck_coefficient_at_that_power_factor_microvolt_per_K": {"300 K": 100, "600 K": 137, "900 K": 160}, "gap_of_these_bands_eV": 0.67}, "ground_state": {"method": "r²SCAN", "program": "dft", "energy_above_hull_meV_per_atom": 10, "magnetic_order": "none"}, "notes_on_the_results": {"notes": ["The bands are r²SCAN's, corrected by a fit to HSE06's own levels at 59 k-points. Near the edges the fit misses a point that is left out of it by about 1 meV, on average.", "The bands have a gap of 0.67 eV, against a gap of 0.37 eV in r²SCAN with spin–orbit coupling.", "Within 0.3 eV of their top, the valence bands have maxima at a point near k = (0.22, 0.22, 0) (6 valleys) and at a point near k = (0.16, 0, 1.07) (6 valleys, 0.13 eV lower). Here k is in the reciprocal axes of the conventional cell. Valleys with a barrier of under 15 meV between them count as one.", "The undoped crystal's own electrons and holes change the coefficient by 10 μV/K or more up to 10¹⁸ per cm³ at 600 K and up to 10¹⁹ at 900 K, and the second set's often at heavier doping and lower temperature too. Those values hang on the gap, and on giving electrons and holes the same relaxation time.", "The undoped values hang on the gap, and the coefficient above all on the assumption that electrons and holes have the same relaxation time. At 600 and 900 K the two sets disagree even in its sign, so the bands alone don't settle it. At 300 K the gap is too wide for the sums to give them.", "The highest power factor is sought among the dopings of 10¹⁷ to 10²¹ per cm³ that give the coefficient the carriers' own sign, and leave the Fermi level within 0.5 eV of the gap. At 900 K it is still rising at one of those limits.", "The remaining notes are on the crystal's structure and ground state.", "The crystal lies 10 meV per atom above another structure of this formula, one from our own calculations in space group P3_121."]}, "run_times": {"this_property": ["r²SCAN+SOC single point with band energies, 5 runs (4 atoms, 196 k-points): from 12 s (bands at 12 k-points) to 18 s (bands at 58 k-points) on 4 vCPUs (AMD EPYC), summing to 72 s.", "r²SCAN+SOC single point with band energies, 4 runs (4 atoms, 196 k-points): from 11 s (bands at 133 k-points) to 16 s (bands at 205 k-points) on 16 vCPUs (AMD EPYC), summing to 54 s.", "Gaussian-process model of a hybrid's correction to the bands, 3 runs: 1 to 3 s each on 4 vCPUs (Intel Xeon), summing to 6 s.", "HSE06+SOC single point with band energies, 2 runs (4 atoms, 108 k-points, light settings): 51 s (bands at 19 k-points) and 62 s (bands at 24 k-points) on 16 vCPUs (AMD EPYC).", "BoltzTraP2, band interpolation and Boltzmann transport (4 atoms, 3 bands, 666 irreducible k-points): 31 s on 4 vCPUs (Intel Xeon).", "BoltzTraP2, band interpolation and search for valleys (4 atoms, 3 bands, 666 irreducible k-points): 30 s on 4 vCPUs (Intel Xeon).", "Together these used 54 vCPU-minutes."]}}